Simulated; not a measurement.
{"formula": "Zr3SnC2", "space_group": "P6_3/mmc", "property": "Mössbauer parameters", "of": {"nucleus": "119Sn"}, "method": {"name": "r²SCAN", "program": "dft", "known_error": "In our tests its isomer shifts missed 27 measured ones by 0.12 mm/s on average, and its splittings were typically a quarter off, and too large for tin(II)."}, "notes": ["The parameters are for atoms at rest. Velocities are for the γ ray of 23.87 keV. The splitting has the sign of eQVzz, for the excited level's tabulated quadrupole moment Q of −132 mb (Stone, IAEA, INDC(NDS)-0833, 2021).", "The isomer shift is against CaSnO₃ or SnO₂, from the density at the nucleus by a straight line that is fitted to the measured shifts of 27 sites. How well it ranks similar crystals hasn't been tested.", "Spin–orbit coupling is left out, which can move the gradients at and beside Sn. In our tests it moved some heavy elements' by next to nothing, and Bi's in Bi₂Se₃ by over half."], "structure": {"cell": {"a": 3.372, "c": 20.011}, "sites": [["Zr", "2a", 0, 0, 0], ["Zr", "4f", "1/3", "2/3", 0.1284], ["Sn", "2b", 0, 0, 0.25], ["C", "4f", "1/3", "2/3", 0.57]], "relaxed_in": "r²SCAN", "starting_structure": "a calculated one from the Open Quantum Materials Database"}, "values": {"sites": {"Sn": {"isomer_shift_mm_per_s": 2.08, "quadrupole_splitting_mm_per_s": 2.6, "Vzz_1e21_V_per_m2": -31.3, "asymmetry": 0, "Vzz_axis": "along c"}}}, "ground_state": {"method": "r²SCAN", "program": "dft", "energy_above_hull_meV_per_atom": 0, "magnetic_order": "none"}, "notes_on_the_results": {"notes": ["By Löwdin's projections, Sn's valence shell holds 1.46 s and 2.87 p electrons, of which the p orbital along the axis of Vzz holds 1.22 electrons, and the two across it 0.82 each on average. These counts move charge from anions to cations, so they compare only between sites with like neighbours, and to about 0.03 electron. In our tests such counts followed large changes of a gradient, but not always those of about 10%. In a few test crystals an s electron was worth about +3.6 mm/s of shift, and a p electron −0.4."]}, "run_times": {"this_property": ["r²SCAN single point with electric field gradients (12 atoms, 1,444 k-points): 10 s on 16 vCPUs (AMD EPYC).", "r²SCAN single point with electric field gradients (12 atoms, 675 k-points): 16 s on 4 vCPUs (AMD EPYC).", "r²SCAN single point (12 atoms, 675 k-points): 25 s on 4 vCPUs (AMD EPYC).", "Together these used 5.4 vCPU-minutes."]}}